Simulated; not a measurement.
{"formula": "Ca2VO4", "space_group": "I-42d", "property": "magnetic ground state among collinear orders", "method": {"name": "r²SCAN+U (U = 1 eV on V)", "program": "dft", "known_error": "On oxides and halides with a U in our tests, it told rightly whether a magnet has a net moment or is an antiferromagnet in 158 of 184, missed measured ordered moments by 0.3 μB on average, and gave an order to 10 of 11 that really have none. Its competing phases and elements may have used one too. Put on one zero, their energies agreed within 0.13 meV per atom in nine of ten, but about one magnetic run in fifty ended in another state."}, "notes": ["The moments are spins alone, and a site's is that within a sphere whose radius is about 0.4 of its atom's shortest bond.", "A U can give moments to a compound with one d electron that really has none, as it does the metal SrVO₃, and VO₂, whose ions really pair."], "caution": "Some of these results are doubtful; see the notes after them.", "values": {"magnetic_order": "antiferromagnetic", "kind_of_order_is_decided_in_this_method": true, "net_moment_μB_per_formula_unit": 0.0, "site_moments_μB": {"V": [0.71, -0.71]}, "list_of_orders": [{"order": "the ground state's order (spins opposed in all of the V–V pairs at 4.25 Å and 1/3 at 6.49 Å)", "energy_meV_per_magnetic_atom": -4.0}, {"order": "spins opposed in 3/4 of the V–V pairs at 4.25 Å and 5/12 at 6.49 Å", "energy_meV_per_magnetic_atom": -3.0}, {"order": "spins opposed in half of the V–V pairs at 4.25 Å and half at 6.49 Å", "energy_meV_per_magnetic_atom": -2.0}, {"order": "spins opposed in half of the V–V pairs at 4.25 Å and 5/6 at 6.49 Å", "energy_meV_per_magnetic_atom": -1.9}, {"order": "parallel spins", "energy_meV_per_magnetic_atom": 0}]}, "structure": {"cell": {"a": 7.751, "c": 6.94}, "sites": [["Ca", "8d", 0.2878, 0.25, 0.125], ["V", "4a", 0, 0, 0], ["O", "16e", 0.0411, 0.2053, 0.888]], "relaxed_in": "r²SCAN+U (U = 1 eV on V)", "starting_structure": "a calculated one from the Alexandria database"}, "ground_state": {"method": "r²SCAN+U", "program": "dft", "energy_above_hull_meV_per_atom": 56}, "notes_on_the_results": {"notes": ["By their coarse meshes of k-points, the list's energies can be several meV off.", "Another structure of this formula, one built by analogy with a form of Ca₂MnO₄, in space group I4_1/acd, lies 44 meV per atom below the crystal.", "Spins are opposed in all of the V–V pairs at 4.25 Å. The spins form alternating (110) layers, 2.7 Å apart.", "This is the lowest state found from seven collinear starts. The list's distances and energies, per V, are from rougher runs with fewer k-points, on the structure relaxed from parallel spins. With the full k-points, and relaxed only where that promised a gain, this state lies 3.9 meV per V below parallel spins. Relaxing this order promised next to no gain, so its structure is the one to which the parallel start relaxed. The list leaves out further states, from −0.9 up.", "The electrons with a U may settle in several states, and this is the lowest that a search found in this cell."]}}